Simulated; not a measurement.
{"formula": "Nb14RuIr", "space_group": "Cmmm", "property": "Bader charges", "method": {"name": "r²SCAN, with Bader's analysis of the density", "program": "our DFT code", "known_error": "In our tests on over 100 crystals, our DFT code's and VASP's mean charges of an element differed by 0.01 e in the median, and by about 0.3 e at most, in perchlorates, where our DFT code's match a calculation with all the electrons."}, "notes": ["Sites are numbered by element in the order of the structure's list, and are given only where an element's atoms differ by 0.05 e or more.", "A Bader charge is not an oxidation state: in a salt it's usually smaller, and in an alloy it also counts how the atoms share the space.", "Our own script averages the atoms' charges, and gives any maximum of the density on a bond between two like atoms of a non-metal or metalloid to those atoms.", "Electrons between the atoms, as in an electride, count as an atom's unless the density has a maximum there.", "The values leave out spin–orbit coupling."], "structure": {"cell": {"a": 6.504, "b": 9.295, "c": 9.198}, "sites": [["Nb", "2a", 0, 0, 0], ["Nb", "2b", 0.5, 0, 0], ["Nb", "4e", 0.25, 0.25, 0], ["Nb", "4f", 0.25, 0.25, 0.5], ["Nb", "8n", 0, 0.2494, 0.2547], ["Nb", "8o", 0.2521, 0, 0.2588], ["Ru", "2c", 0.5, 0, 0.5], ["Ir", "2d", 0, 0, 0.5]], "relaxed_in": "r²SCAN", "starting_structure": "a calculated one from the Alexandria database"}, "values": {"mean_charges_e": {"Nb": 0.22, "Ru": -1.27, "Ir": -1.85}, "charges_of_unlike_sites_e": {"Nb1": 0.02, "Nb2": 0.01, "Nb3": 0.05, "Nb4": 0.62, "Nb5": 0.1, "Nb6": 0.34}, "mean_basin_volumes_Å3": {"Nb": 16.8, "Ru": 19.9, "Ir": 22.5}}, "ground_state": {"method": "r²SCAN", "program": "our DFT code", "energy_above_hull_meV_per_atom": 22, "magnetic_order": "none"}, "run_times": {"this_property": ["Our DFT code, r²SCAN single point with Bader charges (16 atoms, 800 k-points): 42 s on 16 vCPUs (AMD EPYC)."]}}